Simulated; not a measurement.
{"title": "Selective deposition: the packing of a layer of PhSH [benzenethiol] on amorphous Al₂O₃ with 7.2 OH per nm²", "series": [{"series": "Selective deposition: a layer of PhSH [benzenethiol] on each surface", "what_changes": "the surface"}, {"series": "Selective deposition: a layer of each inhibitor on amorphous Al₂O₃ with 7.2 OH per nm²", "what_changes": "the inhibitor"}], "layer": "a layer of C₆H₅S from PhSH, held by S–Al bonds, in place of some of the face's OH", "equation": "PhSH + OH* → C₆H₅S* + H₂O", "notation": "A star marks what is bound to the surface.", "method": {"slab": "The slab was cut from a glass that the learned potential PET-MAD-S 1.6 quenched from the melt, and that r²SCAN+rVV10 relaxed to zero stress. Its lower part is held, and carries three split water molecules. That potential placed the water, and annealed the slab, and r²SCAN+rVV10 then chose among several forms. For this record DFT relaxed all but the 52 held atoms of the slab's 111 (Al₃₆H₁₄O₆₁), in a periodic cell of 10.36 by 10.70 Å at 90° (1.11 nm²) that is 32.5 Å high.", "dft": "Plane-wave PAW DFT, with a cutoff of 540 eV (around which the plane waves fade out), the Γ point alone, Gaussian smearing of 0.01 eV and a dipole correction. Each gas is one molecule in a box, at the same cutoff. Structures were converged on r²SCAN+rVV10's own forces, nearly always to 0.04 eV/Å, and to 0.1 unless a doubt says otherwise, by our optimiser, in which a learned potential only chooses the next point. Each energy is then a single point with a search for lower electronic states, magnetic ones included. The values in HSE06-D3(BJ), optB88-vdW, rev-vdW-DF2 and ωB97M-V are such single points on r²SCAN+rVV10's structures, and not those methods' own minima or saddles.", "form": "Its form is the product of a first reaction on the clean face: condensation of its S–H with the face's O–H group.", "search": "Molecules were added one at a time, from 333 starts in all, which the potential PET-MAD (PET-MAD-S 1.6, learned from r²SCAN without spin), with D3(BJ) added, relaxed and ranked. In that search each took the lowest site that was left, and the earlier ones kept theirs, though DFT may have preferred other sites at each coverage. The best were also annealed from 450 K with a second learned potential. At each listed coverage DFT took a few steps from the best few of each search, and relaxed the lowest. A lower packing may exist.", "warnings": "The optimiser's points go through the program's interface for dynamics, which can warn of a trajectory's energy whenever the search jumps to an unrelated structure. A real change of electronic state at a given structure shows against its single point, and is then listed as a doubt."}, "known_errors": ["This method's transition states missed our check against measurements: r²SCAN+rVV10 put 18 of 19, mostly of small molecules on silicon and metals, lower against the gas than experiments do, and was off by 0.38 eV on average (76% of their mean size, or 3.7 decades in a rate at 250 °C), and rev-vdW-DF2 by 0.30 eV (59%). A second check judged r²SCAN+rVV10's mean errors by pass marks that we fixed beforehand. Its measurements are mostly of small molecules, and its desorptions mostly of weakly bound ones, near 200 K. The 55 free-energy barriers to desorption from metals were 22% off, mostly too high, which passes, but is no better than guessing one value for all (rev-vdW-DF2 was 30% off, mostly too low, and misses). Without Au and Ag r²SCAN+rVV10's error is 32%, which would miss. The 31 on bare oxides and graphite were 18% off, which passes (rev-vdW-DF2 was 29% off, and misses). The 20 prefactors of desorption were 1.5 decades off, mostly too high, which only just passes, but is no better than guessing one value for all. The 16 free-energy barriers to a first reaction on metals were 26% off, mostly too low, which misses (rev-vdW-DF2 was 26% off, mostly too low, and misses). The 14 free-energy barriers to a layer's decomposition on metals were 51% off, mostly too high, which misses, and is no better than guessing one value for all (rev-vdW-DF2 was 50% off, and misses). The worst was four times too high, in a perfect layer that left its fragments no free site, and 3 more layers gave no value. The 10 chances that a precursor reacts at a collision were 4.2 decades off, too high in 8, which misses, and is no better than guessing one value for all (rev-vdW-DF2 was 4.0 decades off, too high in 8, and misses). About half of those references are our estimates from the dose that saturates a face, whereas the calculation is for its best site. The 12 chances that H₂ or CH₄ reacts at a collision with a metal were 1.6 decades off, too high in 12, which passes (rev-vdW-DF2 was 1.0 decades off, too high in 10, and passes). The 43 full layers' densities were 27% off, which misses. On metals the outcome was right for 42 of 43 molecules that react on heating, and 18 of 27 that leave whole, which misses. Another 5 of its slowest cases hadn't ended. No rate was checked for a precursor of Mo, Ru or Hf, on a native oxide, or for any precursor on a layer.", "Of 30 random early layers that were searched again, twice as hard and from another seed, 28 (nine on conductors) were compared in r²SCAN+rVV10, as the other two had since been given another form. The full layer's count changed in 10 (36%), by one molecule in seven and by two in three, so its density is rough. At the same coverage the mean energy of adding moved by 0.05 eV on average (4% of its mean size), either way. The first molecule's moved by over 0.1 eV in five, and by 0.69 eV (32%) at most.", "This is one patch of 1.1 nm² of one glass, whose sites differ from each other and from other patches'.", "Every molecule takes one form, that of the first on the clean face, and counts only if it lies about as close to the face as that. Later reactions, such as further bonds to the face or cross-links, are left out, as are the barriers to adding each molecule. The cell holds a whole number of molecules, so the density comes in steps of 0.90 per nm². A real layer has disorder and gaps that so small a cell can't show.", "Energies are electronic ones, extrapolated to no smearing, with no zero-point, thermal or entropy terms and no spin–orbit coupling. They hold for this slab and coverage, and the slab's size wasn't varied for this case.", "These are calculated steps on ideal slabs, and no forecast of whether or where a film grows, even where the methods agree. A rule that we built on such steps called 22 of 50 published cases of selective deposition rightly (44%), where always saying “no selectivity” gets 25.", "The Al₂O₃ slab isn't in its lowest form. The values here count from the slab as it was prepared, unless they say otherwise."], "coverages": {"about": "An energy of adding is the equation's, for each molecule that was added since the row before, and is negative where that is favourable. Heights are those of each molecule's top atom above the clean face's four highest heavy atoms. The hidden share and the widest opening (a circle's diameter) are of the molecules' van der Waals spheres, seen from straight above. The spacing is the mean distance to the nearest molecule's foot. Charges are Bader's, for each molecule's largest fragment. All but the energies are r²SCAN+rVV10's.", "in_order": [{"molecules": 0, "per_nm2": 0.0, "protons_on_the_face": {"O–H": 8}, "dipole_e_Å": -0.24, "levels_from_the_vacuum_eV": {"highest_filled": -6.72, "lowest_empty": -2.13}}, {"molecules": 1, "per_nm2": 0.9, "energy_of_adding_eV": {"r²SCAN+rVV10": -0.19, "rev-vdW-DF2": -0.18, "optB88-vdW": -0.3, "HSE06-D3(BJ)": -0.48, "ωB97M-V": -0.27}, "bonds_to_the_face": {"S–Al": {"for_each_molecule": 1.0, "mean_Å": 2.38}}, "heights_Å": [2.2], "spacing_Å": 10.4, "hidden_share": 0.36, "widest_opening_Å": 7.2, "charge_e": -0.75, "protons_on_the_face": {"O–H": 7}, "dipole_e_Å": -0.43, "levels_from_the_vacuum_eV": {"highest_filled": -5.63, "lowest_empty": -2.43}}, {"molecules": 2, "per_nm2": 1.8, "bonds_to_the_face": {"S–Al": {"for_each_molecule": 1.0, "mean_Å": 2.34}}, "heights_Å": [1.7, 3.9], "spacing_Å": 5.9, "hidden_share": 0.68, "widest_opening_Å": 3.3, "charge_e": -0.77, "protons_on_the_face": {"O–H": 6}, "dipole_e_Å": -0.52, "levels_from_the_vacuum_eV": {"highest_filled": -5.88, "lowest_empty": -2.55}}, {"molecules": 3, "per_nm2": 2.7, "is": "the full layer", "bonds_to_the_face": {"S–Al": {"for_each_molecule": 1.0, "mean_Å": 2.28}}, "heights_Å": [2.4, 3.1, 5.1], "spacing_Å": 4.7, "hidden_share": 0.85, "widest_opening_Å": 2.5, "charge_e": -0.76, "protons_on_the_face": {"O–H": 5}, "dipole_e_Å": -0.48, "levels_from_the_vacuum_eV": {"highest_filled": -5.45, "lowest_empty": -2.49}}, {"molecules": 4, "per_nm2": 3.6, "is": "one more than the full layer", "bonds_to_the_face": {"S–Al": {"for_each_molecule": 1.2, "mean_Å": 2.34}}, "heights_Å": [1.7, 4.6, 5.1, 5.3], "spacing_Å": 3.7, "hidden_share": 0.95, "widest_opening_Å": 0.8, "charge_e": -0.76, "protons_on_the_face": {"O–H": 4}, "dipole_e_Å": -0.43, "levels_from_the_vacuum_eV": {"highest_filled": -5.16, "lowest_empty": -2.41}}]}, "full_layer": {"criterion": "By our own criterion the layer is full once further molecules would each gain over 0.6 eV less than the first, on average. That includes 0.1 eV, as its first molecule lies deeper than in the separate calculation on the clean face. The rest is the least limit that we use.", "molecules": 3, "per_nm2": 2.7, "count_by_each_method_among_the_listed_coverages": {"r²SCAN+rVV10": 3, "rev-vdW-DF2": 4, "optB88-vdW": 4, "HSE06-D3(BJ)": 4, "ωB97M-V": 4}}, "values": [{"quantity": "the energy of adding the first molecule", "eV": {"r²SCAN+rVV10": -0.19, "rev-vdW-DF2": -0.18, "optB88-vdW": -0.3, "HSE06-D3(BJ)": -0.48, "ωB97M-V": -0.27}, "agreement": "The slab's 5 methods with dispersion agree on the sign, and span 0.30 eV, or 158% of r²SCAN+rVV10's value."}, {"quantity": "the mean energy of adding a molecule, up to the full layer", "eV": {"r²SCAN+rVV10": 0.03, "rev-vdW-DF2": 0.04, "optB88-vdW": -0.08, "HSE06-D3(BJ)": -0.26, "ωB97M-V": -0.08}, "agreement": "The slab's 5 methods with dispersion disagree on the sign, and span 0.30 eV."}], "structure": {"about": "The full layer as r²SCAN+rVV10 relaxed it, in Å, without the hydrogens on carbon. The vacuum lies along +z.", "cell_in_the_plane": [[10.36, 0.0], [-0.07, 10.7]], "molecules": ["S 3.24 -2.19 17.28; C 3.66 -0.51 17.66; C 4.84 -0.25 18.38; C 5.24 1.05 18.65; C 4.49 2.13 18.20; C 3.30 1.90 17.51; C 2.89 0.60 17.25", "S 10.22 2.67 17.78; C 9.51 4.19 18.37; C 10.34 5.26 18.71; C 9.81 6.43 19.24; C 8.43 6.56 19.42; C 7.59 5.51 19.07; C 8.13 4.33 18.56", "S 8.05 9.29 17.39; C 9.02 9.96 18.73; C 8.36 10.39 19.88; C 9.08 10.86 20.97; C 10.47 10.87 20.93; C 11.13 10.42 19.80; C 10.41 9.96 18.70"], "atoms_of_the_face_that_they_are_bonded_to": "Al 2.87 8.37 14.90; Al 9.10 2.55 15.86; Al 7.94 10.74 15.70"}, "notes_on_the_results": {"doubts": ["At 200 °C, with the inhibitor at 100 Pa and what it gives off at 0.1 Pa, this layer's free energy is about 0.3 eV a cell above that of a layer of 2 molecules, by r²SCAN+rVV10 and a lone molecule's thermal terms. So it would fill only with more of the inhibitor, or less of that gas."]}, "run_times": ["search for a layer's packing with the learned potential PET-MAD and D3(BJ), 6 runs (123 to 183 atoms): 371 to 778 s each on 32 vCPUs (AMD EPYC, Intel Xeon).", "r²SCAN+rVV10 relaxation, with the learned potential PET-MAD choosing the steps, 3 runs (111 to 131 atoms): 16 to 90 s each on 16 vCPUs (AMD EPYC).", "r²SCAN+rVV10 single point, with a search for lower electronic states, 8 runs (111 to 161 atoms): 47 to 177 s each on 16 vCPUs (AMD EPYC, Intel Xeon).", "anneals by molecular dynamics, and relaxations with a learned potential, and not DFT, 5 runs (121 to 161 atoms): 36 to 114 s each on one shared H100.", "r²SCAN+rVV10 start of a relaxation, with the learned potential PET-MAD choosing the steps, 25 runs (121 to 161 atoms): 34 to 148 s each on 16 vCPUs (AMD EPYC, Intel Xeon).", "r²SCAN+rVV10 relaxation of a molecule in the DFT code, with the learned potential PET-MAD choosing the steps, 2 runs (3 to 13 atoms): 21 to 37 s each on 8 vCPUs (Intel Xeon).", "r²SCAN+rVV10 single point of a molecule in the DFT code, with a search for lower electronic states, 2 runs (3 to 13 atoms): 25 to 71 s each on 8 vCPUs (Intel Xeon).", "search for a layer's weakest molecule with the learned potential PET-MAD and D3(BJ) (147 atoms): 83 s on 16 vCPUs (AMD EPYC).", "rev-vdW-DF2 single point, with a search for lower electronic states, 6 runs (111 to 151 atoms): 28 to 104 s each on 16 vCPUs (AMD EPYC, Intel Xeon).", "optB88-vdW single point, with a search for lower electronic states, 6 runs (111 to 151 atoms): 30 to 82 s each on 16 vCPUs (AMD EPYC, Intel Xeon).", "HSE06-D3(BJ) single point, with a search for lower electronic states (111 atoms): 18 s on one H200.", "ωB97M-V single point, with a search for lower electronic states (111 atoms): 29 s on one H200.", "HSE06-D3(BJ) single point, with a search for lower electronic states (121 atoms): 22 s on one H100.", "ωB97M-V single point, with a search for lower electronic states, 3 runs (121 to 151 atoms): 574 to 1,133 s each on 16 vCPUs (AMD EPYC, Intel Xeon).", "HSE06-D3(BJ) single point, with a search for lower electronic states, 4 runs (131 to 151 atoms): 150 to 269 s each on 16 vCPUs (AMD EPYC).", "ωB97M-V single point, with a search for lower electronic states, 2 runs (131 to 141 atoms): 30 to 34 s each on one H100.", "rev-vdW-DF2 single point of a molecule in the DFT code, with a search for lower electronic states, 2 runs (3 to 13 atoms): 28 to 32 s each on 8 vCPUs (Intel Xeon).", "optB88-vdW single point of a molecule in the DFT code, with a search for lower electronic states, 2 runs (3 to 13 atoms): 16 to 54 s each on 8 vCPUs (Intel Xeon).", "HSE06-D3(BJ) single point of a molecule in the DFT code, with a search for lower electronic states, 2 runs (3 to 13 atoms): 29 to 43 s each on 8 vCPUs (Intel Xeon).", "ωB97M-V single point of a molecule in the DFT code, with a search for lower electronic states, 2 runs (3 to 13 atoms): 87 to 121 s each on 8 vCPUs (Intel Xeon)."]}